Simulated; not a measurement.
{"material": "amorphous SiO₂/largely crystalline HfO₂ with an oxide layer of 50% Ce and 50% Zr", "family": "dipole layers between amorphous silica and largely crystalline hafnia", "design": {"dopant": "Ce", "codopant": "Zr", "share": 50}, "added_cations_1e14_per_cm2": {"Ce": 3.63, "Zr": 3.63}, "method": "Learned potentials made this structure. NEP89 quenched the two films, and PET-MAD relaxed them, and then, with every mass set to 25 u, melted the middle of the stack at 5000 K, held it at 3200 K for 4.5 ps, cooled it to 1400 K in 9 ps and then to 100 K, and relaxed it. r²SCAN at 500 eV (PAW, Γ point, dipole correction) then relaxed it for up to 12 steps, towards 0.12 eV/Å. Atoms tagged 0 stayed where the potentials put them, and those tagged 2 moved as one body. The undoped stacks' and crystalline oxides' values were calculated beforehand in the DFT code, with the same PAW files. A threshold shift is the vacuum step of a blank, which is the same stack with a layer of HfO₂, less this stack's.", "check_against_measurements": "This method missed its check: for six elements, differences between mean shifts were 0.32 V off, where 0.25 was allowed and predicting no change gives 0.44. That supports a large change's direction, and not its size. The other quantities are unchecked. No measured shift was compared for Ce. No measured shift was compared for Zr.", "limits": "There is no silicon channel, gate metal or fixed charge, and the layer was put at the interface by hand. The potentials have no explicit long-range electrostatics. PET-MAD's energies favour large dipoles more than r²SCAN's do, so it probably exaggerates differences between layers. The slab's free faces can set its gap. The melt's height is fixed by an assumed volume for each oxide, which the added thickness mostly repeats.", "note": "This is one small glass. Its step scatters from glass to glass by 0.6 to 1.2 V, depending on the layer, so only the mean of many is a prediction. A state's shares are as the DFT code divides it among the atoms, and another division would give other shares.", "zero_of_the_shifts": "The blank only adds HfO₂ to HfO₂, which should shift nothing, yet its vacuum step lies 0.26 ± 0.05 V from that of the stack with no layer, for an unknown cause. So the zero of these shifts is unsure by about that much, and those from the blank were mostly more negative than the measured ones.", "threshold_shift_of_all_cells_V": {"mean": -0.404, "standard_error": 0.06, "cells": 124, "mean_from_the_stack_with_no_layer": -0.144}, "r2SCAN": {"vacuum_step_hafnia_less_silica_eV": -0.736, "slab_gap_eV": 1.355, "highest_filled_state_shares": {"O": 0.95, "Si": 0.0, "Hf": 0.04, "Zr": 0.0, "Ce": 0.0}, "lowest_empty_state_shares": {"O": 0.04, "Si": 0.0, "Hf": 0.0, "Zr": 0.0, "Ce": 0.96}, "threshold_shift_V": -0.849, "largest_force_left_eV_per_angstrom": 0.114, "dopants": {"Ce": {"effective_coordination_number": 5.21, "oxygen_bond_angstrom": 2.223, "share_of_its_oxygens_on_Si": 0.19, "share_of_its_oxygens_on_Hf": 0.62}, "Zr": {"effective_coordination_number": 4.64, "oxygen_bond_angstrom": 2.026, "share_of_its_oxygens_on_Si": 0.52, "share_of_its_oxygens_on_Hf": 0.43}}, "Si_O_Si_bridges": 42, "oxygens_on_one_Si": 13, "O_O_bonds": 0}, "structure_from_the_learned_potentials": {"cell_angstrom": [10.5, 10.5, 29.0], "elements": "O O Si O O O O Si O O O Si O O O Si O Si Si O O O O O O O Si O Si Si O O O Si O O Si O Si O Si O O O O Si O O Si O Si O O O O Si O O Si O O Si Si O O Si Si O Si Si O O O Hf O Hf O Hf Hf Hf Hf Hf O O O O O Hf O O O O O O O Hf O Hf O Hf O Hf O O Hf O Hf O Hf O O O Hf O O O O Hf O O O O O Hf O Hf Hf O O O Hf O Hf O O O O Hf O Hf O O O O O O Zr O Ce O O O O O O O O Ce O O O Ce O Ce Zr O Zr Zr", "tags": "011101100111100111110100110110010101000001100110000011000111101100001101111222121222221211121211222122211122121111222122121211211211111122222121111111111111111111111111", "positions_angstrom": [[8.967, 6.445, 8.162], [7.336, 6.955, 19.999], [10.362, 5.217, 13.36], [5.142, 6.809, 9.65], [9.405, 0.626, 8.048], [7.085, 1.603, 8.981], [9.288, 4.95, 10.298], [9.169, 3.607, 6.293], [5.308, 5.463, 5.334], [8.305, 10.267, 10.384], [9.331, 2.133, 10.353], [9.856, 9.263, 10.793], [3.103, 7.566, 11.088], [7.286, 8.563, 7.926], [1.901, 3.538, 7.575], [10.186, 1.525, 11.606], [1.839, 3.526, 10.262], [2.063, 4.392, 8.927], [8.548, 1.056, 9.373], [2.674, 9.66, 9.696], [4.008, 9.13, 7.415], [3.624, 4.774, 9.138], [6.119, 5.39, 7.767], [0.86, 5.498, 8.835], [5.339, 3.024, 10.336], [7.68, 2.101, 14.648], [3.455, 10.267, 8.41], [9.495, 3.922, 13.889], [2.213, 8.905, 11.072], [6.698, 5.622, 6.215], [3.082, 10.198, 5.253], [0.691, 8.32, 11.218], [2.336, 0.606, 7.586], [6.513, 3.043, 15.226], [7.866, 4.524, 5.868], [0.226, 0.142, 11.011], [9.377, 0.523, 6.421], [7.292, 7.122, 5.859], [1.704, 3.716, 5.972], [3.676, 7.601, 5.119], [1.979, 0.696, 5.991], [4.552, 0.592, 13.969], [8.912, 8.92, 12.166], [3.804, 6.419, 7.299], [4.608, 0.813, 8.933], [1.886, 3.531, 11.86], [2.59, 9.747, 12.396], [8.884, 2.026, 5.969], [8.414, 7.812, 8.836], [9.402, 3.874, 7.878], [4.685, 5.792, 8.49], [0.396, 0.261, 5.844], [1.18, 4.839, 12.513], [3.352, 3.277, 12.536], [2.661, 4.949, 5.409], [9.754, 5.168, 8.783], [0.123, 4.007, 5.611], [0.938, 2.301, 12.229], [9.272, 2.302, 14.322], [4.566, 5.821, 12.036], [7.896, 7.206, 10.327], [7.172, 8.71, 6.292], [8.354, 5.898, 11.209], [5.956, 0.713, 11.264], [8.358, 9.813, 5.923], [4.127, 9.036, 5.798], [3.829, 6.07, 5.716], [2.122, 2.226, 5.416], [4.644, 7.169, 11.159], [5.711, 1.528, 9.877], [5.762, 9.239, 5.626], [9.713, 8.66, 9.254], [3.68, 4.42, 20.275], [7.364, 8.404, 18.525], [2.299, 4.471, 18.096], [3.784, 9.417, 22.346], [0.282, 5.536, 23.826], [2.031, 1.581, 23.45], [1.925, 5.719, 19.724], [7.279, 4.173, 22.356], [5.509, 5.913, 19.729], [2.032, 6.833, 23.454], [9.022, 5.584, 21.874], [7.284, 7.981, 23.881], [9.02, 0.333, 21.863], [0.282, 7.979, 23.877], [3.071, 3.99, 15.533], [0.282, 4.17, 22.352], [7.191, 9.639, 20.139], [3.9, 9.686, 19.985], [8.724, 1.869, 18.059], [5.535, 8.303, 22.065], [7.288, 4.422, 20.246], [2.031, 5.582, 21.871], [0.3, 9.671, 20.249], [0.24, 8.398, 18.649], [7.279, 2.728, 23.879], [7.281, 9.419, 22.346], [9.028, 3.057, 22.062], [9.065, 5.745, 19.819], [9.031, 8.303, 22.062], [0.281, 9.418, 22.348], [7.276, 0.286, 23.82], [0.281, 4.464, 20.177], [5.719, 10.462, 15.53], [0.29, 1.581, 19.616], [9.027, 1.582, 23.448], [5.53, 3.056, 22.065], [2.1, 0.485, 19.662], [5.533, 5.585, 21.873], [9.087, 9.609, 18.27], [7.006, 9.76, 14.159], [7.17, 3.166, 18.617], [7.267, 1.689, 20.076], [3.783, 0.283, 23.819], [2.033, 3.054, 22.06], [0.282, 2.726, 23.872], [9.003, 0.604, 19.698], [5.529, 0.334, 21.861], [3.782, 7.978, 23.877], [5.385, 2.016, 15.821], [2.032, 8.304, 22.062], [8.83, 4.459, 18.252], [5.533, 6.832, 23.459], [7.124, 4.016, 16.33], [3.718, 2.493, 14.443], [5.53, 1.579, 23.449], [2.175, 1.353, 14.747], [0.247, 7.0, 20.094], [0.274, 0.286, 23.819], [5.523, 0.51, 19.717], [5.486, 1.962, 18.311], [3.817, 3.115, 18.704], [1.535, 6.911, 17.912], [0.914, 9.088, 14.87], [2.32, 1.808, 18.041], [7.278, 5.536, 23.836], [9.03, 6.834, 23.458], [3.778, 2.726, 23.879], [3.782, 4.17, 22.353], [2.029, 0.331, 21.866], [3.773, 1.69, 20.137], [3.782, 5.536, 23.828], [6.058, 9.863, 17.646], [9.319, 6.213, 12.538], [0.188, 4.561, 16.482], [2.066, 5.518, 16.272], [3.679, 6.869, 19.628], [0.248, 2.71, 17.656], [1.863, 9.556, 18.18], [3.495, 6.85, 16.2], [0.303, 6.192, 14.595], [5.452, 4.445, 18.399], [5.651, 3.629, 13.966], [5.752, 7.226, 18.086], [9.299, 1.344, 12.97], [7.147, 5.018, 11.743], [9.701, 8.34, 14.157], [9.05, 7.078, 18.085], [5.639, 8.283, 11.787], [8.336, 7.425, 15.446], [8.824, 5.57, 16.319], [4.046, 9.438, 15.805], [3.737, 8.207, 17.786], [6.918, 9.731, 12.129], [10.142, 1.961, 15.596], [5.421, 4.112, 11.982], [2.683, 10.04, 14.332]]}, "structure_after_r2SCAN": {"cell_angstrom": [10.5, 10.5, 29.0], "elements": "O O Si O O O O Si O O O Si O O O Si O Si Si O O O O O O O Si O Si Si O O O Si O O Si O Si O Si O O O O Si O O Si O Si O O O O Si O O Si O O Si Si O O Si Si O Si Si O O O Hf O Hf O Hf Hf Hf Hf Hf O O O O O Hf O O O O O O O Hf O Hf O Hf O Hf O O Hf O Hf O Hf O O O Hf O O O O Hf O O O O O Hf O Hf Hf O O O Hf O Hf O O O O Hf O Hf O O O O O O Zr O Ce O O O O O O O O Ce O O O Ce O Ce Zr O Zr Zr", "tags": "011101100111100111110100110110010101000001100110000011000111101100001101111222121222221211121211222122211122121111222122121211211211111122222121111111111111111111111111", "positions_angstrom": [[8.967, 6.445, 8.162], [7.235, 6.785, 19.883], [10.342, 5.193, 13.303], [5.168, 6.792, 9.65], [9.405, 0.626, 8.048], [7.081, 1.61, 8.935], [9.282, 4.94, 10.295], [9.169, 3.607, 6.293], [5.308, 5.463, 5.334], [8.268, 10.265, 10.358], [9.306, 2.12, 10.35], [9.824, 9.248, 10.776], [3.06, 7.504, 10.983], [7.286, 8.563, 7.926], [1.901, 3.538, 7.575], [10.162, 1.497, 11.59], [1.804, 3.476, 10.206], [2.056, 4.394, 8.917], [8.53, 1.054, 9.355], [2.654, 9.651, 9.677], [4.008, 9.13, 7.415], [3.603, 4.806, 9.16], [6.119, 5.39, 7.767], [0.86, 5.498, 8.835], [5.33, 3.084, 10.224], [7.65, 2.072, 14.585], [3.455, 10.267, 8.41], [9.465, 3.902, 13.836], [2.173, 8.844, 11.014], [6.698, 5.622, 6.215], [3.082, 10.198, 5.253], [0.645, 8.278, 11.178], [2.336, 0.606, 7.586], [6.433, 2.974, 15.11], [7.866, 4.524, 5.868], [0.203, 0.116, 10.998], [9.377, 0.523, 6.421], [7.292, 7.122, 5.859], [1.704, 3.716, 5.972], [3.676, 7.601, 5.119], [1.979, 0.696, 5.991], [4.499, 0.484, 13.902], [8.867, 8.911, 12.136], [3.804, 6.419, 7.299], [4.608, 0.813, 8.933], [1.848, 3.506, 11.798], [2.536, 9.644, 12.36], [8.884, 2.026, 5.969], [8.414, 7.812, 8.836], [9.402, 3.874, 7.878], [4.685, 5.792, 8.49], [0.396, 0.261, 5.844], [1.14, 4.824, 12.43], [3.318, 3.258, 12.448], [2.661, 4.949, 5.409], [9.754, 5.168, 8.783], [0.123, 4.007, 5.611], [0.907, 2.287, 12.2], [9.245, 2.284, 14.291], [4.583, 5.877, 12.071], [7.889, 7.201, 10.318], [7.172, 8.71, 6.292], [8.33, 5.885, 11.188], [5.977, 0.817, 11.259], [8.358, 9.813, 5.923], [4.127, 9.036, 5.798], [3.829, 6.07, 5.716], [2.122, 2.226, 5.416], [4.62, 7.186, 11.134], [5.712, 1.569, 9.838], [5.762, 9.239, 5.626], [9.699, 8.675, 9.228], [3.556, 4.24, 20.149], [7.252, 8.235, 18.416], [2.224, 4.338, 17.964], [3.657, 9.217, 22.216], [0.155, 5.336, 23.695], [1.904, 1.381, 23.319], [1.828, 5.562, 19.601], [7.152, 3.973, 22.226], [5.394, 5.743, 19.611], [1.905, 6.633, 23.324], [8.895, 5.384, 21.744], [7.157, 7.781, 23.75], [8.893, 0.133, 21.732], [0.155, 7.779, 23.746], [2.963, 3.881, 15.393], [0.154, 3.97, 22.221], [7.078, 9.462, 20.021], [3.782, 9.502, 19.831], [8.625, 1.729, 17.988], [5.408, 8.103, 21.935], [7.169, 4.245, 20.126], [1.904, 5.382, 21.74], [0.168, 9.491, 20.126], [0.132, 8.236, 18.54], [7.152, 2.528, 23.748], [7.154, 9.219, 22.216], [8.901, 2.857, 21.932], [8.947, 5.581, 19.696], [8.904, 8.103, 21.932], [0.154, 9.218, 22.217], [7.149, 0.086, 23.69], [0.163, 4.26, 19.974], [5.652, 10.379, 15.493], [0.167, 1.41, 19.557], [8.9, 1.383, 23.318], [5.403, 2.857, 21.934], [1.974, 0.325, 19.549], [5.406, 5.385, 21.742], [8.977, 9.446, 18.143], [6.978, 9.724, 14.13], [7.043, 2.986, 18.526], [7.133, 1.515, 19.971], [3.656, 0.083, 23.689], [1.906, 2.854, 21.929], [0.155, 2.526, 23.741], [8.879, 0.425, 19.584], [5.402, 0.134, 21.73], [3.655, 7.778, 23.746], [5.32, 1.947, 15.719], [1.905, 8.104, 21.932], [8.657, 4.314, 18.118], [5.406, 6.632, 23.328], [6.982, 3.992, 16.195], [3.66, 2.401, 14.324], [5.402, 1.379, 23.319], [2.108, 1.276, 14.6], [0.133, 6.815, 19.975], [0.146, 0.086, 23.688], [5.402, 0.333, 19.601], [5.366, 1.783, 18.191], [3.702, 2.947, 18.587], [1.46, 6.783, 17.804], [0.855, 9.03, 14.84], [2.166, 1.681, 17.962], [7.151, 5.336, 23.706], [8.903, 6.634, 23.328], [3.651, 2.526, 23.748], [3.655, 3.97, 22.222], [1.902, 0.131, 21.736], [3.66, 1.512, 20.018], [3.654, 5.336, 23.698], [5.987, 9.726, 17.548], [9.29, 6.203, 12.521], [0.086, 4.546, 16.487], [1.986, 5.422, 16.147], [3.568, 6.7, 19.52], [0.138, 2.687, 17.704], [1.735, 9.418, 18.069], [3.381, 6.772, 16.044], [0.301, 6.139, 14.547], [5.335, 4.279, 18.28], [5.596, 3.534, 13.834], [5.638, 7.073, 17.99], [9.293, 1.304, 12.96], [7.125, 5.006, 11.723], [9.654, 8.292, 14.112], [8.946, 6.916, 17.961], [5.57, 8.362, 11.721], [8.294, 7.346, 15.342], [8.712, 5.446, 16.212], [3.973, 9.371, 15.775], [3.622, 8.077, 17.691], [6.879, 9.773, 12.101], [10.091, 1.983, 15.586], [5.368, 4.132, 11.903], [2.642, 9.954, 14.284]]}, "run_times": ["melt and quench of 2 cells with the learned potential PET-MAD, 64 runs (168 atoms): 3,961 to 6,236 s each on 4 vCPUs (AMD EPYC, Intel Xeon).", "r²SCAN relaxation, 126 runs (168 atoms): 419 to 7,261 s each on 16 vCPUs (AMD EPYC, Intel Xeon).", "HSE06 single point, 4 runs (168 atoms): 572 to 2,660 s each on 16 vCPUs (AMD EPYC, Intel Xeon).", "r²SCAN relaxation, with no result as it passed its time limit: 21,604 s on 16 vCPUs (AMD EPYC)."]}